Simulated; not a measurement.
{"formula": "Bi2O2(SeO3)", "space_group": "Aem2", "property": "point defect", "of": {"defect": "S on O's site", "site": ["O", "8d", 0.4221, 0.1452, 0.1732]}, "method": {"name": "HSE06 supercell at one k-point, with the atoms held where r²SCAN+rVV10 left them after a search in PBEsol, and corrected for its size", "program": "VASP 6.6.1, with our DFT code for the band gap and the permittivities, and pydefect 0.10.1 for the correction", "known_error": "This sort of defect wasn't checked systematically, but donors' levels deeper than 0.1 eV were 0.3 eV from measured ones on average, and anion vacancies' 0.5 eV."}, "notes": ["An electron that might trap itself beside it wasn't sought. Only the nearest neighbours are listed, so longer bonds may be left out.", "In such a compound of Bi, HSE06's gap may be too wide as well as too narrow, and the levels' depths err with it.", "The remaining notes are on the crystal's structure and ground state.", "Without spin–orbit coupling, a wide gap in r²SCAN+rVV10 of an oxide of Bi is typically within about 10% of the measured edge of absorption.", "With spin–orbit coupling a gap in r²SCAN+rVV10 is usually too narrow, so it needn't be nearer the real one than the gap without."], "caution": "Some of these results are doubtful; see the notes after them.", "structure": {"cell": {"a": 11.324, "b": 16.244, "c": 5.475}, "sites": [["Bi", "4c", 0.1193, 0.25, 0], ["Bi", "4c", 0.379, 0.25, 0.4682], ["Bi", "8d", 0.1113, 0.0851, 0.4653], ["Se", "8d", 0.3599, 0.0852, 0.9533], ["O", "4a", 0, 0, 0.2499], ["O", "4c", 0.2045, 0.25, 0.3635], ["O", "8d", 0.0109, 0.1625, 0.1958], ["O", "8d", 0.2301, 0.0548, 0.0796], ["O", "8d", 0.3029, 0.1565, 0.7525], ["O", "8d", 0.4221, 0.1452, 0.1732]], "relaxed_in": "r²SCAN+rVV10", "starting_structure": "a measured one from the Crystallography Open Database"}, "values": {"host_band_gap_eV": 4.06, "stable_charges": null, "transition_levels": [{"charges": "+3/0", "above_valence_band_eV": null, "below_conduction_band_eV": null}, {"charges": "0/-2", "above_valence_band_eV": 2.89, "below_conduction_band_eV": 1.17}]}, "ground_state": {"method": "r²SCAN+rVV10", "program": "our DFT code", "energy_above_hull_meV_per_atom": 0, "magnetic_order": "none"}, "notes_on_the_results": {"notes": ["Charges from +4 to −2 were calculated, in a supercell of 96 atoms whose images lie 11.3 Å apart. There, at one mean-value k-point, away from Γ, VASP relaxed 24 defect structures with PBEsol, and then, with r²SCAN+rVV10, the best at each charge that the defect held. A relaxation stops, often at its first step in the second functional, once it is predicted to gain under 4 meV more in the first or 8 meV in the second, and that gain is counted. One that runs out of steps may have up to 50 meV left. The size correction (after Kumagai and Oba) uses a static permittivity taken as 14 to 117 by axis. In our DFT code's perturbation theory with r²SCAN a polar vibration is too near zero in frequency to fix the permittivity, and that vibration is taken as real and very soft. Of three sites it is on the one that is lowest at a charge of 0, by 0.08 and 1.08 eV in PBEsol. Its other charges were started only there, and on another site its levels may differ. Of the six sites that O has, only three were calculated.", "VASP then ran HSE06 on seven of the defect's structures and on the perfect cell, with the atoms held. Those are the states that were stable in r²SCAN or might become so, and the hybrid hasn't tested any other charge. The valence-band top is the perfect cell's highest level, moved by r²SCAN's step from its k-point to the true top, and the gap of 4.1 eV is HSE06's by our DFT code. These values leave out spin–orbit coupling, which narrows the ground state's gap by 0.34 eV.", "The study in r²SCAN has these doubts. The closed shell at a charge of +2 came out unstable beside a stable open one, from whose structure it wasn't started. So a lower form or spin of it may have been missed, and its energy and levels aren't settled. The hybrid ran only on its structures, so a level beside a charge of +2 isn't settled here either.", "As the Fermi level rises through the gap, the defect's charge seems to go from +3 to 0, then −2. (+3/0) isn't settled, and came out 1.08 eV above the valence-band top and 2.98 eV below the conduction-band bottom. It takes more than one electron at once (negative U), and there the charge +2 lies 0.29 eV higher and +1 lies 0.75 eV higher. (0/−2) lies 2.89 eV above the valence-band top and 1.17 eV below the conduction-band bottom. It takes more than one electron at once (negative U), and there the charge −1 lies 0.62 eV higher.", "Counting from the valence-band top, the study from r²SCAN+rVV10's energies, in the same gap, has (+3/0) at 0.98 eV; (0/−2) at 2.74 eV. Not all of that study's levels are settled.", "At a charge of 0, it has 1 Se at 2.14 Å and 1 Bi at 2.79 Å, where O had 1 Se at 1.70 Å and 1 Bi at 2.40 Å, and lies 0.5 Å off the site. At a charge of −2, it has 1 Se at 2.33 Å and 1 Bi at 2.68 Å, where O had 1 Se at 1.70 Å and 1 Bi at 2.40 Å, and lies 1.3 Å off the site, and 2 O atoms have moved 0.9 Å off their sites. At a charge of +3, with one unpaired electron and 83% of the atoms' spin on one S and one O, it has 1 O at 1.51 Å, where O had 1 Se at 1.70 Å, and lies 0.9 Å off the site, and one Se atom has moved 1.4 Å off its site.", "At a charge of +2, HSE06 leaves a force of 1.0 eV/Å, net of any in the perfect cell, on an atom of a localised state that misses being stable by 0.29 eV, so that state might gain up to some tenths of an eV by relaxing.", "The remaining notes are on the crystal's structure and ground state.", "The ground state's band edges weren't searched for again with spin–orbit coupling, so its gap with that may be too wide."]}, "run_times": {"this_property": ["Our DFT code, r²SCAN single point, 2 runs (32 atoms): 33 s (24 k-points) and 1.7 min (96 k-points) on 4 vCPUs (Intel Xeon 6975P-C).", "Our DFT code, r²SCAN single point with band energies, 4 runs (32 atoms): from 38 s (24 k-points, bands at 15 k-points) to 1.9 min (24 k-points, bands at 50 k-points) on 4 vCPUs, summing to 4.9 min.", "Our DFT code, HSE06 single point with band energies (32 atoms, 12 k-points, bands at 3 k-points): 2.4 min on 16 vCPUs (AMD EPYC).", "Our DFT code, r²SCAN DFPT Γ-point phonons, permittivity and Born charges with their ground state (32 atoms, 24 k-points, further k-points of its own for the field's response): 2.2 min on 16 vCPUs (AMD EPYC).", "Our DFT code, r²SCAN DFPT Γ-point phonons with their ground state (32 atoms, 80 k-points): 7.8 min on 16 vCPUs (Intel Xeon).", "pydefect, finite-size charge corrections, 38 runs: 2 to 11 s each on 4 vCPUs (AMD EPYC), summing to 2.0 min.", "Its runs, timed or not, include those on the perfect crystal, and the semilocal search for the defect's structures."]}}